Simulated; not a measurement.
{"formula": "Sr2MgTeO6", "space_group": "C2/m", "property": "refractive index and optical absorption", "method": {"name": "r²SCAN by independent particles, moved to HSE06's gap, without excitons, local fields, phonons or spin–orbit coupling", "program": "dft", "known_error": "In our tests on 54 crystals with direct gaps over 1.2 eV, it missed the refractive index measured below the gap by 3% on average, while Abbe numbers were about a quarter too high, and absorption near the edge was often only half the measured."}, "notes": ["If p, d or f levels of Te form a band edge, spin–orbit coupling mixes them, which can brighten a weak or forbidden transition, though not one that parity forbids.", "The remaining notes are on the crystal's structure and ground state.", "The gap in r²SCAN is typically 20 to 30% too narrow, by our tests."], "structure": {"cell": {"a": 9.693, "b": 5.597, "c": 5.63, "beta": 125.42}, "sites": [["Sr", "4i", 0.2499, 0, 0.7481], ["Mg", "2a", 0, 0, 0], ["Te", "2d", 0, 0.5, 0.5], ["O", "4i", 0.2594, 0, 0.2133], ["O", "8j", 0.024, 0.2584, 0.2842]], "relaxed_in": "r²SCAN", "starting_structure": "a calculated one from the Materials Project"}, "values": {"refractive_index_at_long_wavelengths": 1.83, "electronic_permittivity": 3.36, "refractive_index_at_589_nm": 1.86, "birefringence_at_long_wavelengths": 0.008, "birefringence_at_589_nm": 0.008, "abbe_number": 52, "onset_of_direct_absorption_at_1_per_μm_eV": 5.33, "onset_above_band_gap_eV": 0.74, "onset_of_direct_absorption_at_10_per_μm_eV": 5.87, "direct_absorption_at_589_nm_per_μm": 0, "efficiency_of_an_ideal_solar_cell_0.5_μm_thick_by_direct_absorption_percent": 0.0}, "ground_state": {"method": "r²SCAN", "program": "dft", "energy_above_hull_meV_per_atom": 0, "magnetic_order": "none"}, "notes_on_the_results": {"notes": ["Every transition is moved up by 1.05 eV, which makes the least direct gap 4.58 eV, as in HSE06. That is also its band gap.", "The transition across r²SCAN's least direct gap, at Γ, is forbidden or nearly so: its Kane energy 2|p|²/m is under 0.01 eV. The first transition at that point whose mean Kane energy is 1 eV or more lies 0.76 eV higher.", "Direct absorption that is under 1 per μm, but can still matter in a thick piece, begins at the least direct gap of 4.58 eV.", "The polarisations' onsets lie close together: their spread, from where one reaches 1 per μm to where all do, is 0.05 eV.", "Up to 12 eV, the mean ε₂, smoothed, has peaks of 1.4 at 7.2 eV and 6.7 at 11.1 eV.", "The onsets share the error of HSE06's gap. In our tests on crystals other than halides to which it gave 4 to 6 eV, HSE06 missed 14 measured band gaps by 0.4 eV on average, nearly always too narrow, and 28 edges of absorption by as much, either way."]}, "run_times": {"this_property": ["HSE06 single point with band energies (10 atoms, 48 k-points, bands at 2 k-points): 32 s on 16 vCPUs (Intel Xeon).", "r²SCAN single point with independent-particle optics, 2 runs (10 atoms, 5×5×5 k-mesh): 13 s (1 k-point for the optics, 28 empty bands) and 8.5 min (39 empty bands) on 4 vCPUs (Intel Xeon).", "Together these used 43 vCPU-minutes."]}}